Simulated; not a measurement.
{"fragment": "CHC", "formula": "C2H", "face": "Ru(0001)", "about": "Part of a network of reactions for the thermal atomic layer deposition of Ru on itself. The slab was cut from the crystal at rev-vdW-DF2's lattice (a = 2.711, c = 4.276 Å), and is 6.4 Å thick, with its lowest 50% of atoms held. In rev-vdW-DF2's tests of this slab with Cl, CO and an adatom, a finer k-mesh than the energies' moved an energy of adsorption by up to 0.01 eV (0.5%), a wider cell (where the site was the same) by 0.01 eV (0.6%), and more held layers by 0.07 eV (3.3%), where the percentages are of those energies' mean size.", "method": "Plane-wave PAW DFT. rev-vdW-DF2 made the structures and vibrations, from starts that learned potentials proposed, and r²SCAN+rVV10, optB88-vdW and RPBE are single points on those structures. optB88-vdW is close kin to rev-vdW-DF2, so their agreement shows little, and RPBE has no dispersion, so it binds large fragments too weakly. A star marks what is adsorbed. Each fragment is alone in its cell on a clean face, where a film that grows is crowded and rough. Energies are electronic, with no zero-point energy unless they say so. The slab is Ru64, with its lowest 32 atoms held, in a cell of 1.02 nm² by 22.5 Å, with a dipole correction. Its k-mesh is 2×2 shifted for structures and 3×3 shifted for energies, which are extrapolated from a Gaussian smearing of 0.2 eV. Each energy had a search for lower electronic states. rev-vdW-DF2's also tested for a magnet, and the other methods have spin only where it found one. Free molecules and solids were relaxed in rev-vdW-DF2 too, in cells and meshes of their own, and each method has one cutoff for them and the slab. Atoms count as bonded within 1.22 times the sum of their covalent radii plus 0.1 Å, and hollows of different stacking aren't told apart. Wavenumbers are with the slab held still, so by the reduced mass the stretch of a bond to one of its atoms is too low, by up to about half where that atom is much the lighter.", "search": "The learned potential PET-MAD relaxed 40 starts, which were made by docking it at random sites. It then tried 16 changes to the lowest. Another learned potential relaxed 48 more starts. DFT relaxed 4 of the proposed structures.", "known_errors": ["Against 9 binding energies of H, O and small molecules on Ru, Rh and Ir, derived from measurements, the mean absolute error was 0.33 eV (29% of the mean size) in rev-vdW-DF2, 0.49 (43%) in r²SCAN+rVV10, 0.33 (29%) in optB88-vdW and 0.29 (25%) in RPBE. In rev-vdW-DF2, all of them were too strong. RPBE's error is mostly that of NH₃ and two alkanes, which it binds too weakly or not at all. In rev-vdW-DF2, 7 differences between them of over 0.2 eV (0.61 on average) were 25% off, and 100% had the right sign. So rev-vdW-DF2 missed our pass mark (0.2 eV and 25%, with differences under 50% off and 85% right in sign). Trends between faces are barely tested. No measured case had a halogen, a precursor or a large ligand, or was on Mo or a compound.", "A random 75 early fragments were searched again, about three times as hard and from another seed. In rev-vdW-DF2 that found a state over 0.1 eV lower (3% of a mean formation energy) in 6 of them, by at most 0.8 eV. The larger ones among them had had about 50 to 65 starts on PET-MAD, where later ones have 112."], "formation_energy_eV": {"reaction": "2 CH4(g) → CHC* + 3.5 H2(g)", "rev-vdW-DF2": 1.84, "r²SCAN+rVV10": 1.99, "optB88-vdW": 1.96, "RPBE": 2.58, "range": "0.74 eV, 35% of their mean size (0.15 eV without RPBE)", "signs": "agree"}, "in_rev-vdW-DF2": {"bonded": "C to 3 Ru (×2)", "bonds_to_the_slab_Å": {"C1–Ru(s)": [1.98, 2.07, 2.08], "C2–Ru(s)": [2.19, 2.2, 2.3]}, "own_bonds_Å": {"C1–C2": 1.4, "C2–H3": 1.09}, "bader_charge_e": -0.78, "bader_charges_e": {"C1": -0.52, "C2": -0.36, "H3": 0.1}, "work_function_eV": {"clean": 5.3, "with_it": 5.11}, "d_band_centre_of_the_bonded_atoms_when_clean_eV": -1.46, "largest_move_of_a_slab_atom_Å": 0.13, "wavenumbers_cm-1": "259 283 401 452 485 724 888 1212 3048", "poses_and_their_eV_above_it_on_the_structures_mesh": [["C to 3 Ru (×2)", 0.0], ["C to 3 Ru; C to 2 Ru", 0.28]], "structure_Å": "C1 0.00 0.00 1.24; C2 -0.01 -1.35 1.60; H3 -0.01 -1.77 2.62; Ru(s) -1.46 -0.84 0.04; Ru(s) 1.46 -0.84 0.04; Ru(s) 0.00 1.61 0.10; Ru(s) 0.00 -3.06 0.07"}, "run_times": ["a search for a fragment's poses with the learned potential PET-MAD (67 atoms): 72 s on 16 vCPUs (AMD EPYC).", "relaxations with a learned potential, and not DFT (67 atoms): 8 s on one shared H100.", "rev-vdW-DF2 relaxation of a slab, 5 runs (64 to 67 atoms): 29 to 105 s each on 16 vCPUs (AMD EPYC).", "rev-vdW-DF2 single point on a slab, with a search for lower electronic states, 3 runs (64 to 67 atoms): 16 to 310 s each on 16 vCPUs (AMD EPYC).", "r²SCAN+rVV10 single point on a slab, with a search for lower electronic states, 2 runs (64 to 67 atoms): 130 to 141 s each on 16 vCPUs (AMD EPYC).", "optB88-vdW single point on a slab, with a search for lower electronic states, 2 runs (64 to 67 atoms): 32 to 41 s each on 16 vCPUs (AMD EPYC).", "RPBE single point on a slab, with a search for lower electronic states, 2 runs (64 to 67 atoms): 24 to 34 s each on 16 vCPUs (AMD EPYC).", "rev-vdW-DF2 force constants of an adsorbate by finite differences in the DFT code (67 atoms): 248 s on 16 vCPUs (AMD EPYC)."]}